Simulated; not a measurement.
{"formula": "TeSe2", "space_group": "C2", "property": "phonon spectrum", "method": {"name": "harmonic phonons by finite displacements in r²SCAN+rVV10", "program": "The DFT code for the forces and phonopy 4.13 for the dynamical matrices, with our own scripts for the force constants, their interpolation and the sums", "known_error": "In our tests of r²SCAN on insulators without moments, the highest optical frequency at Γ, without any longitudinal shift, was typically 1.3% from the measured one (91 crystals) and the entropy at 298 K 1.2% (62), with nine in ten within about 6 and 4%, but one soft polar mode was 30% too low. Those tests had phonopy's usual interpolation, and not this one, which hasn't been tested against measurement. It's least sure for the softest sound waves, which it can make too stiff or too soft, and so for the displacements, above all in layers, chains or molecules."}, "notes": ["The force constants are from frozen waves at 6 distinct wavevectors, on a superlattice that is at least 8 Å across.", "The LO–TO splitting is from Born charges and ε∞ found by perturbation theory with r²SCAN.", "The sums over the modes are given whether or not the crystal survives to each temperature, and leave out anharmonicity and thermal expansion.", "An instability between the calculated wavevectors could be missed, as could a weak one to a uniform strain.", "The Debye temperature is that of a Debye spectrum with the same mean frequency, and can lie far from the usual one, which rests on the sound waves.", "Wavevectors q are in the reciprocal axes of the conventional cell.", "The values leave out spin–orbit coupling.", "The remaining notes are on the crystal's structure and ground state.", "Without spin–orbit coupling, a narrow gap in r²SCAN+rVV10 of a compound of Sb, Te, Hg or Tl can be too wide as well as too narrow."], "caution": "Some of these results are doubtful; see the notes after them.", "values": {"has_imaginary_modes": false, "highest_frequency_cm-1": 212, "optical_frequencies_at_gamma_cm-1": [104, 113, 131, 184, 186, 194], "frequencies_at_zone_boundary_cm-1": {"q = (1, 0, 0)": [42, 50, 54, 82, 119, 120, 187, 188, 203], "q = (1/2, 1/2, 0)": [45, 54, 67, 76, 114, 122, 170, 187, 212], "q = (1, 0, 1/2)": [45, 53, 58, 92, 108, 113, 172, 179, 206], "q = (0, 0, 1/2)": [46, 61, 63, 93, 112, 118, 181, 182, 207], "q = (1/2, 1/2, 1/2)": [46, 55, 70, 84, 107, 114, 165, 189, 201]}, "dispersion_cm-1": {"(ζ, 0, 0)": {"ζ = 0": [0, 0, 0, 105, 113, 137, 184, 186, 194], "ζ = 1/4*": [19, 20, 24, 101, 114, 134, 185, 185, 195], "ζ = 1/2*": [34, 36, 42, 93, 116, 127, 185, 187, 199], "ζ = 3/4*": [41, 47, 51, 85, 118, 122, 186, 188, 202], "ζ = 1": [42, 50, 54, 82, 119, 120, 187, 188, 203]}, "(0, ζ, 0)": {"ζ = 0": [0, 0, 0, 104, 131, 137, 185, 185, 194], "ζ = 1/4*": [33, 42, 45, 93, 125, 129, 178, 188, 200], "ζ = 1/2*": [46, 57, 63, 78, 117, 119, 170, 187, 210], "ζ = 3/4*": [48, 54, 55, 81, 118, 119, 179, 187, 207], "ζ = 1": [42, 50, 54, 82, 119, 120, 187, 188, 203]}, "(0, 0, ζ)": {"ζ = 0": [0, 0, 0, 112, 113, 131, 184, 188, 194], "ζ = 1/8*": [18, 19, 29, 107, 112, 132, 184, 187, 196], "ζ = 1/4*": [33, 35, 54, 99, 109, 130, 183, 185, 200], "ζ = 3/8*": [43, 50, 67, 93, 107, 124, 182, 183, 205], "ζ = 1/2": [46, 61, 63, 93, 112, 118, 181, 182, 207]}}, "density_of_states": {"bin_width_cm-1": 20, "percent_of_modes": [0, 3, 22, 9, 11, 13, 9, 0, 9, 16, 9]}, "mean_frequency_cm-1": 116, "mean_frequency_by_element_cm-1": {"Te": 97, "Se": 125}, "debye_temperature_of_the_mean_frequency_K": 222, "widest_gap_cm-1": 27, "branch_groups": [{"branches": 6, "range_cm-1": [0, 138], "kinetic_energy_percent": {"Se": 60, "Te": 40}}, {"branches": 3, "range_cm-1": [165, 212], "kinetic_energy_percent": {"Se": 79, "Te": 21}}], "zero_point_energy_meV_per_atom": 21.5, "vibrational_free_energy_meV_per_atom": {"50 K": 20, "100 K": 13, "200 K": -15, "298 K": -55, "600 K": -220, "1000 K": -500}, "vibrational_entropy_J_per_K_mol_atoms": {"50 K": 7.8, "100 K": 18.9, "200 K": 33.9, "298 K": 43.4, "600 K": 60.5, "1000 K": 73.2}, "isochoric_heat_capacity_J_per_K_mol_atoms": {"50 K": 12.1, "100 K": 19.4, "200 K": 23.3, "298 K": 24.2, "600 K": 24.7, "1000 K": 24.9}, "isochoric_specific_heat_at_298_K_J_per_g_K": 0.254, "mean_on_site_force_constant_N_per_m": {"Te": 90, "Se": 88}, "rms_displacement_along_one_axis_at_298_K_Å": {"Te": 0.116, "Se": 0.122}, "rms_displacement_along_one_axis_at_0_K_Å": {"Te": 0.042, "Se": 0.048}, "rms_displacement_by_axis_at_298_K_Å": {"Te": {"a": 0.125, "b": 0.121, "c": 0.099}, "Se": {"a": 0.139, "b": 0.122, "c": 0.1}}}, "structure": {"cell": {"a": 7.596, "b": 4.258, "c": 5.346, "beta": 91.08}, "sites": [["Te", "2a", 0, 0, 0], ["Se", "4c", 0.1157, 0.6172, 0.6599]], "relaxed_in": "r²SCAN+rVV10", "starting_structure": "a calculated one from the Alexandria database"}, "ground_state": {"method": "r²SCAN+rVV10", "program": "dft", "energy_above_hull_meV_per_atom": 0, "magnetic_order": "none"}, "notes_on_the_results": {"notes": ["For the interpolation, each force constant, apart from the dipoles' part, which is summed by Ewald's method, is shared among its pair's periodic images, with weights that fall as the seventh power of their distance, and the shares are then adjusted to meet Born and Huang's conditions of rotational invariance and zero stress. That leaves the modes at the superlattice's own wavevectors as they were calculated.", "The optical frequencies at Γ are without the shift of the longitudinal modes, which takes none above the highest.", "The zone's boundary is listed only where a wave doubles the cell. The softest mode there has 59% of its kinetic energy on Te and 41% on Se, and moves the atoms mostly along b. Te moves furthest.", "The displacements are rough, since they rest on long waves that slide layers, chains or molecules past one another.", "The dispersion's lines are in the reciprocal axes of the conventional cell, and run from Γ up to the wave that doubles the primitive cell. A point with * is interpolated, which is least sure for the lowest branches, and can make a real mode imaginary, or an imaginary one real. At ζ = 0 the longitudinal modes have their shift for that direction. On a superlattice under 10 Å across, a low mode with * can be off by half or more, as one was in our test of HfVGe.", "The remaining notes are on the crystal's structure and ground state.", "The crystal's relaxation began in space group P1 with 3 atoms in the primitive cell, and ended within 0.03 Å of the higher symmetry of space group C2."]}, "run_times": {"this_property": ["r²SCAN+rVV10 single point, 11 runs (3 atoms, 672 k-points): 38 to 69 s each on 4 vCPUs (Intel Xeon), summing to 9.2 min.", "r²SCAN+rVV10 single point, 33 runs (6 atoms, 336 k-points): 7 to 42 s each on 16 vCPUs, summing to 9.2 min.", "r²SCAN DFPT permittivity and Born charges with their ground state (3 atoms, 252 k-points, 1,024-point k-mesh for the density and further k-points of its own for the field's response): 31 s on 16 vCPUs (AMD EPYC).", "phonopy, phonon spectrum and thermal properties from given force constants (3 atoms): 3 s on 4 vCPUs (Intel Xeon).", "phonopy, phonon spectrum and thermal properties from given force constants (3 atoms): 3 s on 1 vCPU (Intel Xeon).", "phonopy, phonon density of states from given force constants (3 atoms): 1 s on 1 vCPU (Intel Xeon).", "phonopy, phonon dispersion from given force constants (3 atoms): 1 s on 1 vCPU (Intel Xeon).", "Together these used 3.2 vCPU-hours."]}}